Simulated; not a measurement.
{"formula": "AgBiSe2", "space_group": "R-3m", "property": "point defect", "of": {"defect": "Ag vacancy"}, "method": {"name": "r²SCAN supercell at one k-point, searched from several starting structures in PBEsol, corrected for its size, and set against HSE06's band edges", "program": "VASP 6.6.1, with our DFT code for the band edges and the permittivity, and pydefect 0.10.1 for the correction"}, "notes": ["Charges from +1 to −1 were calculated, in a supercell of 48 atoms whose images lie 10.9 Å apart. There, at one mean-value k-point, away from Γ, VASP relaxed six defect structures with PBEsol, and then, with r²SCAN, the best at each charge that the defect held. A relaxation stops, often at its first step in the second functional, once it is predicted to gain under 4 meV more in the first or 8 meV in the second, and that gain is counted. One that runs out of steps may have up to 50 meV left. The size correction (after Kumagai and Oba) uses a static permittivity of 41 to 105 by axis.", "The remaining notes are on the crystal's structure and ground state.", "A measured crystal that otherwise matches it is reported with a distortion to a lower symmetry, which the calculated one lacks.", "r²SCAN puts Cu's and Ag's filled d levels too high, so such a compound's gap is typically 0.6 to 1.1 eV too narrow, and can close.", "With spin–orbit coupling a gap in r²SCAN is usually too narrow, so it needn't be nearer the real one than the gap without."], "caution": "The crystal's structure or ground state is in some doubt; see the notes after the results.", "structure": {"cell": {"a": 4.171, "c": 19.801}, "sites": [["Ag", "3a", 0, 0, 0], ["Bi", "3b", 0, 0, 0.5], ["Se", "6c", 0, 0, 0.2538]], "relaxed_in": "r²SCAN", "starting_structure": "a measured one from the Crystallography Open Database"}, "values": {"host_band_gap_eV": 0.72, "stable_charges": [0, -1], "transition_levels": [{"charges": "0/-1", "above_valence_band_eV": 0.0, "below_conduction_band_eV": 0.72, "kind": "shallow acceptor"}], "formation_energy_with_fermi_level_at_valence_band_top_eV": {"0": 0.21, "-1": 0.21}, "formation_energy_with_fermi_level_in_mid_gap_eV": -0.15, "growth_for_these_energies": {"favours_the_defect": "most", "chemical_potentials_from_elements_at_0_K_eV": {"Ag": -0.19}, "in_equilibrium_with": ["solid AgSe₂ (structure by analogy)", "solid Bi₂Se₃ from the Materials Project"]}, "opposite_growth": {"chemical_potentials_from_elements_at_0_K_eV": {"Ag": 0.0}, "in_equilibrium_with": ["elemental Ag"], "adds_to_formation_energy_eV": 0.19}}, "ground_state": {"method": "r²SCAN", "program": "our DFT code", "energy_above_hull_meV_per_atom": 0, "magnetic_order": "none"}, "notes_on_the_results": {"notes": ["Aligned by the mean electrostatic potential, HSE06's valence-band top lies 0.24 eV below r²SCAN's, and its conduction-band bottom level with r²SCAN's, whose gap is 0.48 eV with the supercell's settings. These values leave out spin–orbit coupling, which narrows the ground state's gap by 0.28 eV. Unless it is said below, a deep level stays put while those edges move, so its depth changes by that edge's shift.", "The level (0/−1) is shallow: no deeper state of its hole was found by a search that began in PBEsol, and a hydrogen-like model with a calculated band mass of 0.26 free-electron masses binds it by under 0.01 eV.", "At a charge of −1, its 6 nearest Se (at first 2.88 Å away) move about 0.05 Å outwards.", "With the Fermi level less than 0.51 eV below the conduction-band bottom its energy is below zero, so it would form until it had pushed the Fermi level back.", "The remaining notes are on the crystal's structure and ground state.", "The crystal's relaxation began in space group P-3m1 with 12 atoms in the primitive cell, and ended within 0.03 Å of the higher symmetry of space group R-3m.", "Learned potentials relaxed some other structures of this formula and put them higher, and DFT didn't calculate them, so one may still be lower."], "on_the_method": {"known_error": "This sort of defect wasn't checked systematically, but donors' levels deeper than 0.1 eV were 0.4 eV from measured ones on average, and anion vacancies' 0.6 eV; formation energies were 0.5 eV off for Schottky and Frenkel pairs, nearly all in halides, and a like calculation of neutral oxygen vacancies was 0.8 eV off."}}, "run_times": {"this_property": ["Our DFT code, HSE06 single point with band energies (4 atoms, 196 k-points, bands at 7 k-points): 80 s on 16 vCPUs (AMD EPYC).", "Our DFT code, HSE06 single point (4 atoms, 196 k-points): 23 s on 16 vCPUs (AMD EPYC).", "Our DFT code, r²SCAN single point with band energies (4 atoms, 196 k-points, bands at 4 k-points): 7 s on 4 vCPUs (AMD EPYC).", "Our DFT code, r²SCAN DFPT Γ-point phonons, permittivity and Born charges with their ground state (4 atoms, 256 k-points, 1,372-point k-mesh for the density and further k-points of its own for the field's response): 53 s on 16 vCPUs (AMD EPYC).", "pydefect, finite-size charge corrections, 5 runs: 2 to 3 s each on 4 vCPUs, summing to 14 s.", "Its runs, timed or not, include those on the perfect crystal, and any on an element, but not those behind its hull of competing phases."]}}